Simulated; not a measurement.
{"subject": "A step of wet etching: the Si–C bond of Si(OH)₃–CH₃, attacked in water by H₃O⁺ (hydrolysis), with 2 further water molecules", "context": "The cluster is a free molecule that stands for one site of a low-k organosilicate, with no lattice to hold it. The etchant is met in acid baths. Clusters and etchants are crossed systematically, so this needn't be a workable etch, and one step's rate isn't a film's etch rate.", "cluster_smiles": "O[Si:1](O)(O)[CH3:2]", "etchant_smiles": "[OH3+:3]", "numbered_atoms": "1 is the centre, 2 leaves it, and 3 or an atom like it attacks. Protons on N, O, S and halogens are free to move, so the names are of the starting forms.", "total_charge": 1, "method": {"search": "A learned potential (OrbMol-v2), with a correction for the solvent that we fitted to DFT, searched at random for the complexes, intermediates and saddles, with protons passing directly or by way of the other molecules. It kept only paths on which the named etchant breaks the named bond, though a water may bind the centre too, and which leave the cluster's other bonds whole. So an attack by another of the molecules, on another bond or on a capping group may be faster. Most of that search ran on a quicker network that we taught to copy the potential, which then refined the lowest. All structures are closed shells, so no path by way of radicals, or of the solid's own electrons and holes, was searched.", "structures_and_vibrations": "B3LYP-D4 in PySCF, in a C-PCM continuum of water with SMD's radii (but at least 2 Å for metals), then converged the lowest candidates, followed each saddle downhill to both its ends by relaxations in short steps, and gave the vibrations, by differences of its forces. Its basis is def2-SVP on H to F, and def2-TZVP on heavier atoms without the main groups' f functions, with diffuse functions on N, chalcogens and halogens. Every structure, vibration and energy here is from DFT or beyond. ", "energies": "Final energies are single points by PySCF, in the def2-TZVPD basis with density fitting, in SMD's continuum of water at 25 °C, with SMD18's radii for Br and I and at least 2 Å for each metal. Elements past Kr have def2's scalar-relativistic core potentials, and there is no other relativity, no spin–orbit coupling and no counterpoise correction. The second continuum is C-PCM, with 1.2 times the van der Waals radii (1.32 Å for H, and at least 2.4 Å for metals) and no surface tensions. The values in a vacuum are on the same structures. There most ions with two or more negative charges don't bind their last electrons, which only the basis holds in. CCSD(T) is a composite estimate of its basis limit in a vacuum, with ωB97M-V's solvation energy added: Hartree–Fock in quadruple zeta, MP2's correlation extrapolated from triple and quadruple zeta (both by PySCF), and Psi4's DLPNO-CCSD(T) less its local MP2 in triple zeta, with its normal cut-offs, but for a tight one on pairs and looser ones on triples. The bases are jun-cc-pV(n+d)Z for H, B to F and Al to Cl, cc-pwCVnZ for the d block, and aug-cc-pwCVnZ less its highest diffuse shell for the heavier p block, with core potentials from Cu on. The d block's outer cores and the heavier p block's d shells are correlated, and other cores are frozen. On 14 small reactions of ours, the local approximation was 0.014 eV (0.6% of their mean size) from canonical CCSD(T) on average, and at most 0.04 eV (3%), and bound every complex a little too weakly.", "charges_and_bond_orders": "Charges, Wiberg's bond orders (both in intrinsic atomic orbitals) and frontier levels are ωB97M-V's in SMD. Atoms are numbered by their lines in that point's own structure, and angles are in degrees.", "free_energies": "A free energy adds to each method's energy the zero-point and thermal terms of a rigid rotor and harmonic oscillator, with Grimme's free-rotor entropy for soft modes, at 1 mol/L. Each state is the lowest arrangement that was found for it, with no symmetry number or entropy of conformers, so values are for one bond. Changes of conformer and of hydrogen bonds, the moves of protons away from an intermediate's centre or within the reactants' and products' complexes, and a metal's uptake of water are all taken to be fast.", "barriers_and_rates": "The barrier is the largest rise in free energy along the path, from the separate reactants, their complex, or any intermediate that is reached before that rise's top. B3LYP-D4, with estimated thermal terms, judges which minima off the path are so reached. But where such a minimum seemed deep enough to raise the barrier, and its way in lay within about 30 kJ/mol of that top, ωB97M-V at 25 °C settles it for all methods. Every method's barrier is along the path that is lowest by ωB97M-V, which needn't be its own lowest. Rates are Eyring's, with no tunnelling or recrossing. The continuum is that of pure water at 25 °C at every temperature, which is a rough stand-in for a hot or concentrated bath, and its own entropy is counted in the energy. Bringing molecules together costs a gas's entropy here, so a barrier from the separate reactants probably grows too fast with temperature, by roughly 15 kJ/mol in 100 K, and these rates give no reliable activation energy."}, "known_errors": "These calculations missed their check against measurements, in every method. On 31 measured rates of molecules in water, ωB97M-V's barriers are 13 kJ/mol (17%) off on average, which is over a hundredfold in rate. It orders 49 of 53 clearly different pairs of molecules' rates rightly, but its differences are about as far off as the measured ones are large. Against 19 etch rates of Si, Ge and their compounds, each taken as one site's barrier, it's 27 kJ/mol (30%) off, and orders only 16 of 21 clear pairs rightly, so it doesn't predict selectivities. Its 22 activation energies are 30 kJ/mol (51%) too low on average. No molecule tested an oxidation, fluoride's attack on Si, or any bond of Si or Ge but Si–O, and nothing tested HfO₂, ZrO₂, a low-k film or any III–V compound but AlN. H₃O⁺ has to stay beside the bond, and one of its own few waters attacks, so its barrier is probably higher than in a bath. Water's own path also runs in such a bath, so a barrier above water's doesn't mean that this etchant slows the step. In our own tests, three new searches in place of the one, with an earlier and less thorough way of following them up, moved 102 barriers by 4 kJ/mol (6%) on average, 13 of them by over 10, and by at most 26. Converging and vibrating the structures again in a triple-zeta basis on every atom moved 21 smaller cases' barriers by 1.2 kJ/mol (1.4%) on average, and by at most 4. The forces leave out the grid's response. Adding it, on a finer grid, moved 34 structures' free energies by 0.3 kJ/mol on average (0.4% of a typical barrier), and by at most 3.", "separate_reactants": {"about": "The zero of every level is the cluster alone at 1 mol/L, and the etchant together with its waters at 1 mol/L, each in the continuum.", "cluster": {"centre": "Si2", "centre's_charge": 1.86, "centre's_neighbours": [{"atoms": "Si2–C1", "group": "CH₃, which leaves", "length_ang": 1.842, "bond_order": 0.79, "charge": -0.95}, {"atoms": "Si2–O3", "group": "OH", "length_ang": 1.65, "bond_order": 0.74, "charge": -0.92, "hydrogen_bonds_accepted": 0, "angle_from_the_leaving_atom": 114}, {"atoms": "Si2–O4", "group": "OH", "length_ang": 1.65, "bond_order": 0.74, "charge": -0.92, "hydrogen_bonds_accepted": 0, "angle_from_the_leaving_atom": 114}, {"atoms": "Si2–O5", "group": "OH", "length_ang": 1.651, "bond_order": 0.75, "charge": -0.92, "hydrogen_bonds_accepted": 0, "angle_from_the_leaving_atom": 106}], "highest_filled_eV": -11.13, "lowest_empty_eV": 0.699}, "etchant_with_its_waters": {"molecules": "H₃O⁺ + 2 H₂O", "highest_filled_eV": -12.399}}, "mechanism": "dissociative: the bond breaks before the new group binds", "lowest_path_found": [{"point": "the reactants' complex", "molecules": "SiCH₆O₃ + H₃O⁺ + 2 H₂O", "free_energy_at_25_C_kJ_per_mol": {"ωB97M-V": 23.5, "PBE0-D3(BJ)": 18.6, "r²SCAN-D4": 19.3, "LC-ωPBE-D3(BJ)": 26.2, "CCSD(T)": 25.0, "ωB97M-V in C-PCM": 21.0}, "energy_without_thermal_terms_by_ωB97M-V_kJ_per_mol": -38.3, "centre": "Si2", "centre's_charge": 1.85, "centre's_neighbours": [{"atoms": "Si2–C5", "group": "CH₃, which leaves", "length_ang": 1.836, "bond_order": 0.82, "charge": -0.94}, {"atoms": "Si2–O1", "group": "OH", "length_ang": 1.632, "bond_order": 0.79, "charge": -0.92, "hydrogen_bonds_accepted": 0, "angle_from_the_leaving_atom": 110}, {"atoms": "Si2–O3", "group": "OH", "length_ang": 1.669, "bond_order": 0.69, "charge": -0.87, "hydrogen_bonds_accepted": 1, "angle_from_the_leaving_atom": 114}, {"atoms": "Si2–O4", "group": "OH", "length_ang": 1.663, "bond_order": 0.71, "charge": -0.89, "hydrogen_bonds_accepted": 1, "angle_from_the_leaving_atom": 112}]}, {"point": "saddle 1", "what": "Between the two ends of its descents, Si2–C5 breaks and H18 moves from O7 to C5.", "unstable_mode_per_cm": "565i", "that_mode_mostly_changes": ["O7–H18", "C5–H18"], "free_energy_at_25_C_kJ_per_mol": {"ωB97M-V": 164.0, "PBE0-D3(BJ)": 156.8, "r²SCAN-D4": 149.5, "LC-ωPBE-D3(BJ)": 165.7, "CCSD(T)": 170.8, "ωB97M-V in C-PCM": 158.8}, "energy_without_thermal_terms_by_ωB97M-V_kJ_per_mol": 115.8, "centre": "Si2", "centre's_charge": 1.94, "centre's_neighbours": [{"atoms": "Si2–C5", "group": "CH₄, which leaves", "length_ang": 1.992, "bond_order": 0.44, "charge": -0.92}, {"atoms": "Si2–O1", "group": "OH", "length_ang": 1.606, "bond_order": 0.83, "charge": -0.91, "hydrogen_bonds_accepted": 0, "angle_from_the_leaving_atom": 110}, {"atoms": "Si2–O3", "group": "OH", "length_ang": 1.622, "bond_order": 0.79, "charge": -0.9, "hydrogen_bonds_accepted": 0, "angle_from_the_leaving_atom": 102}, {"atoms": "Si2–O4", "group": "OH", "length_ang": 1.608, "bond_order": 0.83, "charge": -0.92, "hydrogen_bonds_accepted": 0, "angle_from_the_leaving_atom": 109}], "other_changing_bonds": [{"atoms": "C5–H18", "length_ang": 1.249, "bond_order": 0.55}, {"atoms": "O7–H18", "length_ang": 1.494, "bond_order": 0.21}]}, {"point": "intermediate 1", "what": "an intermediate with the bond broken and nothing in its place", "molecules": "SiH₃O₃⁺ + CH₄ + 3 H₂O", "free_energy_at_25_C_kJ_per_mol": {"ωB97M-V": 124.8, "PBE0-D3(BJ)": 123.6, "r²SCAN-D4": 115.3, "LC-ωPBE-D3(BJ)": 133.8, "CCSD(T)": 129.5, "ωB97M-V in C-PCM": 112.3}, "energy_without_thermal_terms_by_ωB97M-V_kJ_per_mol": 86.4, "centre": "Si2", "centre's_charge": 1.99, "centre's_neighbours": [{"atoms": "Si2–C5", "group": "CH₄, which leaves", "length_ang": 2.94, "bond_order": 0.04, "charge": -0.66}, {"atoms": "Si2–O1", "group": "OH", "length_ang": 1.576, "bond_order": 0.94, "charge": -0.89, "hydrogen_bonds_accepted": 0, "angle_from_the_leaving_atom": 92}, {"atoms": "Si2–O3", "group": "OH", "length_ang": 1.571, "bond_order": 0.96, "charge": -0.9, "hydrogen_bonds_accepted": 0, "angle_from_the_leaving_atom": 85}, {"atoms": "Si2–O4", "group": "OH", "length_ang": 1.566, "bond_order": 0.98, "charge": -0.89, "hydrogen_bonds_accepted": 0, "angle_from_the_leaving_atom": 101}]}, {"point": "saddle 2", "what": "Between the two ends of its descents, H11 moves from O4 to O6.", "unstable_mode_per_cm": "358i", "that_mode_mostly_changes": ["O6–H11", "O4–H11"], "free_energy_at_25_C_kJ_per_mol": {"ωB97M-V": 134.0, "PBE0-D3(BJ)": 129.6, "r²SCAN-D4": 120.6, "LC-ωPBE-D3(BJ)": 141.4, "CCSD(T)": 139.6, "ωB97M-V in C-PCM": 124.6}, "energy_without_thermal_terms_by_ωB97M-V_kJ_per_mol": 96.1, "note": "By ωB97M-V, with the thermal terms, it lies under a neighbouring minimum, and so is no barrier from that side.", "centre": "Si2", "centre's_charge": 1.98, "centre's_neighbours": [{"atoms": "Si2–C5", "group": "CH₄, which leaves", "length_ang": 3.04, "bond_order": 0.03, "charge": -0.66}, {"atoms": "Si2–O1", "group": "OH", "length_ang": 1.568, "bond_order": 0.96, "charge": -0.91, "hydrogen_bonds_accepted": 0, "angle_from_the_leaving_atom": 92}, {"atoms": "Si2–O3", "group": "OH", "length_ang": 1.595, "bond_order": 0.88, "charge": -0.86, "hydrogen_bonds_accepted": 0, "angle_from_the_leaving_atom": 100}, {"atoms": "Si2–O4", "group": "OH", "length_ang": 1.547, "bond_order": 1.08, "charge": -0.95, "hydrogen_bonds_accepted": 0, "angle_from_the_leaving_atom": 85}], "other_changing_bonds": [{"atoms": "O4–H11", "length_ang": 1.197, "bond_order": 0.42}, {"atoms": "O6–H11", "length_ang": 1.208, "bond_order": 0.41}]}, {"point": "intermediate 2", "what": "an intermediate with the bond broken and nothing in its place", "molecules": "SiH₂O₃ + CH₄ + H₃O⁺ + 2 H₂O", "free_energy_at_25_C_kJ_per_mol": {"ωB97M-V": 137.3, "PBE0-D3(BJ)": 133.1, "r²SCAN-D4": 124.6, "LC-ωPBE-D3(BJ)": 144.8, "CCSD(T)": 142.4, "ωB97M-V in C-PCM": 130.5}, "energy_without_thermal_terms_by_ωB97M-V_kJ_per_mol": 97.7, "centre": "Si2", "centre's_charge": 1.97, "centre's_neighbours": [{"atoms": "Si2–C5", "group": "CH₄, which leaves", "length_ang": 3.108, "bond_order": 0, "charge": -0.67}, {"atoms": "Si2–O1", "group": "O", "length_ang": 1.541, "bond_order": 1.13, "charge": -0.98, "hydrogen_bonds_accepted": 1, "angle_from_the_leaving_atom": 93}, {"atoms": "Si2–O3", "group": "OH", "length_ang": 1.597, "bond_order": 0.87, "charge": -0.87, "hydrogen_bonds_accepted": 0, "angle_from_the_leaving_atom": 99}, {"atoms": "Si2–O4", "group": "OH", "length_ang": 1.573, "bond_order": 0.95, "charge": -0.91, "hydrogen_bonds_accepted": 0, "angle_from_the_leaving_atom": 84}], "imaginary_modes_counted_as_real_per_cm": ["36i"]}, {"point": "saddle 3", "what": "Between the two ends of its descents, Si2–O7 forms, H9 moves from O8 to O1 and H15 moves from O7 to O6.", "unstable_mode_per_cm": "90i", "that_mode_mostly_changes": ["Si2–O7"], "free_energy_at_25_C_kJ_per_mol": {"ωB97M-V": 145.6, "PBE0-D3(BJ)": 148.0, "r²SCAN-D4": 137.1, "LC-ωPBE-D3(BJ)": 156.3, "CCSD(T)": 150.3, "ωB97M-V in C-PCM": 130.7}, "energy_without_thermal_terms_by_ωB97M-V_kJ_per_mol": 107.2, "centre": "Si2", "centre's_charge": 2.0, "centre's_neighbours": [{"atoms": "Si2–C5", "group": "CH₄, which leaves", "length_ang": 3.081, "bond_order": 0, "charge": -0.69}, {"atoms": "Si2–O1", "group": "OH", "length_ang": 1.557, "bond_order": 1.01, "charge": -0.9, "hydrogen_bonds_accepted": 0, "angle_from_the_leaving_atom": 91}, {"atoms": "Si2–O3", "group": "OH", "length_ang": 1.586, "bond_order": 0.9, "charge": -0.85, "hydrogen_bonds_accepted": 0, "angle_from_the_leaving_atom": 87}, {"atoms": "Si2–O4", "group": "OH", "length_ang": 1.564, "bond_order": 0.97, "charge": -0.89, "hydrogen_bonds_accepted": 0, "angle_from_the_leaving_atom": 91}, {"atoms": "Si2–O7", "group": "OH₂", "length_ang": 3.19, "bond_order": 0.04, "charge": -0.76, "hydrogen_bonds_accepted": 1, "angle_from_the_leaving_atom": 147}], "other_changing_bonds": [{"atoms": "O1–H9", "length_ang": 1.071, "bond_order": 0.57}, {"atoms": "O8–H9", "length_ang": 1.403, "bond_order": 0.26}]}, {"point": "the products' complex", "molecules": "SiH₄O₄ + CH₄ + H₃O⁺ + H₂O", "free_energy_at_25_C_kJ_per_mol": {"ωB97M-V": -54.3, "PBE0-D3(BJ)": -52.3, "r²SCAN-D4": -61.1, "LC-ωPBE-D3(BJ)": -50.2, "CCSD(T)": -55.0, "ωB97M-V in C-PCM": -54.9}, "energy_without_thermal_terms_by_ωB97M-V_kJ_per_mol": -104.0, "centre": "Si2", "centre's_charge": 1.97, "centre's_neighbours": [{"atoms": "Si2–C5", "group": "CH₄, which leaves", "length_ang": 4.067, "bond_order": 0, "charge": -0.67}, {"atoms": "Si2–O1", "group": "OH", "length_ang": 1.626, "bond_order": 0.78, "charge": -0.91, "hydrogen_bonds_accepted": 0}, {"atoms": "Si2–O3", "group": "OH", "length_ang": 1.627, "bond_order": 0.77, "charge": -0.9, "hydrogen_bonds_accepted": 0}, {"atoms": "Si2–O4", "group": "OH", "length_ang": 1.64, "bond_order": 0.73, "charge": -0.88, "hydrogen_bonds_accepted": 1}, {"atoms": "Si2–O7", "group": "OH", "length_ang": 1.649, "bond_order": 0.7, "charge": -0.87, "hydrogen_bonds_accepted": 1}]}], "barrier": {"at_25_C_kJ_per_mol": {"ωB97M-V": 164.0, "PBE0-D3(BJ)": 156.8, "r²SCAN-D4": 149.5, "LC-ωPBE-D3(BJ)": 165.7, "CCSD(T)": 170.8, "ωB97M-V in C-PCM": 158.8}, "range_over_the_methods_kJ_per_mol": 21.3, "that_range_as_percent_of_ωB97M-V's_barrier": 13, "by_ωB97M-V_it_runs": "from the separate reactants to saddle 1", "its_parts_by_ωB97M-V_kJ_per_mol": {"energy_in_a_vacuum": 53.2, "the_continuum": 62.5, "zero_point_energy": -0.7, "thermal_enthalpy": -0.8, "minus_T_times_entropy": 49.7}, "the_same_rise_by_the_structures'_B3LYP-D4_kJ_per_mol": 162.1}, "rates": [{"celsius": 25, "barrier_by_ωB97M-V_kJ_per_mol": 164.0, "log10_of_the_rate_per_second_with_1_mol_per_L_of_etchant": {"ωB97M-V": -15.9, "PBE0-D3(BJ)": -14.7, "r²SCAN-D4": -13.4, "LC-ωPBE-D3(BJ)": -16.2, "CCSD(T)": -17.1, "ωB97M-V in C-PCM": -15.0}, "log10_of_the_dilute_rate_constant_from_the_separate_reactants_by_ωB97M-V_L_per_mol_s": -15.9}, {"celsius": 80, "barrier_by_ωB97M-V_kJ_per_mol": 173.2, "log10_of_the_rate_per_second_with_1_mol_per_L_of_etchant": {"ωB97M-V": -12.8, "PBE0-D3(BJ)": -11.7, "r²SCAN-D4": -10.6, "LC-ωPBE-D3(BJ)": -13.0, "CCSD(T)": -13.8, "ωB97M-V in C-PCM": -12.0}}, {"celsius": 160, "barrier_by_ωB97M-V_kJ_per_mol": 186.4, "log10_of_the_rate_per_second_with_1_mol_per_L_of_etchant": {"ωB97M-V": -9.5, "PBE0-D3(BJ)": -8.6, "r²SCAN-D4": -7.8, "LC-ωPBE-D3(BJ)": -9.7, "CCSD(T)": -10.3, "ωB97M-V in C-PCM": -8.9}}], "another_path": {"mechanism": "dissociative: the bond breaks before the new group binds", "points": ["the reactants' complex", {"point": "saddle 4", "what": "Between the two ends of its descents, Si2–C5 breaks, H9 moves from O1 to O8 and H15 moves from O6 to C5.", "unstable_mode_per_cm": "896i", "that_mode_mostly_changes": ["O6–H15", "C5–H15"], "free_energy_at_25_C_kJ_per_mol": {"ωB97M-V": 170.6, "PBE0-D3(BJ)": 161.5, "r²SCAN-D4": 154.3, "LC-ωPBE-D3(BJ)": 171.4, "CCSD(T)": 177.1, "ωB97M-V in C-PCM": 170.1}, "energy_without_thermal_terms_by_ωB97M-V_kJ_per_mol": 124.0, "centre": "Si2", "centre's_charge": 1.92, "centre's_neighbours": [{"atoms": "Si2–C5", "group": "CH₄, which leaves", "length_ang": 1.97, "bond_order": 0.48, "charge": -0.94}, {"atoms": "Si2–O1", "group": "OH", "length_ang": 1.608, "bond_order": 0.83, "charge": -0.93, "hydrogen_bonds_accepted": 0, "angle_from_the_leaving_atom": 110}, {"atoms": "Si2–O3", "group": "OH", "length_ang": 1.612, "bond_order": 0.81, "charge": -0.92, "hydrogen_bonds_accepted": 0, "angle_from_the_leaving_atom": 110}, {"atoms": "Si2–O4", "group": "OH", "length_ang": 1.624, "bond_order": 0.78, "charge": -0.9, "hydrogen_bonds_accepted": 0, "angle_from_the_leaving_atom": 103}], "other_changing_bonds": [{"atoms": "C5–H15", "length_ang": 1.291, "bond_order": 0.5}, {"atoms": "O6–H15", "length_ang": 1.425, "bond_order": 0.25}]}, "intermediate 2", "saddle 3", "the products' complex"], "barrier_at_25_C_kJ_per_mol": {"ωB97M-V": 170.6, "PBE0-D3(BJ)": 161.5, "r²SCAN-D4": 154.3, "LC-ωPBE-D3(BJ)": 171.4, "CCSD(T)": 177.1, "ωB97M-V in C-PCM": 170.1}}, "net_reaction": {"about": "That bond's reaction with the neutral reagent, between separate molecules in the continuum with no explicit water, each at 1 mol/L but for water, which is pure. Against eight measured equilibria, ωB97M-V's net reactions are 28 kJ/mol (109%) too favourable for the four in which HF replaces a borate's OH, and 6 (47%) off on average for the rest.", "smiles": "C[Si](O)(O)O + O >> C + O[Si](O)(O)O", "free_energy_at_25_C_kJ_per_mol": {"ωB97M-V": -99.2, "PBE0-D3(BJ)": -93.7, "r²SCAN-D4": -103.7, "LC-ωPBE-D3(BJ)": -94.5, "CCSD(T)": -100.1, "ωB97M-V in C-PCM": -107.6}, "energy_without_thermal_terms_by_ωB97M-V_kJ_per_mol": -90.0}, "other_saddles_or_held_points": {"about": "These are the structures' own B3LYP-D4 energies, with no thermal terms, above the reactants' complex. None is on the paths above.", "list": [{"between": ["the reactants' complex", "an adduct"], "is_a_saddle": true, "energy_kJ_per_mol": 127.2, "changing_bonds_ang": ["Si–O 2.27", "Si–O 2.06", "O–H 1.02", "O–H 1.55"]}, {"between": ["the products' complex", "an intermediate with the bond whole"], "is_a_saddle": true, "energy_kJ_per_mol": 197.9, "changing_bonds_ang": ["Si–C 2.04", "Si–O 2.87"]}, {"between": ["the reactants' complex", "the products' complex"], "is_a_saddle": true, "energy_kJ_per_mol": 205.8, "changing_bonds_ang": ["Si–C 2.04", "Si–O 1.96", "C–H 1.31", "O–H 1.35"]}]}, "starts_in_the_search": 9110, "series": ["Si–CH₃, with OH or F on the centre, in which what changes is the number of F groups on the centre", "Si–CH₃, with OH or OSiH₃ on the centre, in which what changes is the number of OSiH₃ groups on the centre", "Si–CH₃, with OH or CH₃ on the centre, in which what changes is the number of CH₃ groups on the centre", "Si(OH)₃ bound to an organic group, in which what changes is the group that leaves", "Si(OH)₃ bound to a bridging C, in which what changes is the group that leaves", "Si(OH)₃–CH₃ with each etchant"], "structures_ang": {"the separate cluster": ["C -1.303 -0.130 0.599", "Si 0.368 -0.042 -0.171", "O 1.531 -0.867 0.659", "O 0.465 -0.794 -1.636", "O 0.737 1.563 -0.290", "H -1.301 0.343 1.595", "H -1.620 -1.178 0.714", "H -2.048 0.391 -0.025", "H 1.711 -0.606 1.575", "H -0.128 -0.497 -2.342", "H 1.587 1.818 -0.679"], "the reactants' complex": ["O 1.788 0.014 -0.107", "Si 0.593 -0.704 -0.955", "O -0.453 0.523 -1.387", "O -0.353 -1.669 0.013", "C 1.297 -1.621 -2.381", "O -2.133 -0.413 1.739", "O -1.327 1.780 0.787", "O 1.065 1.929 1.810", "H 1.579 0.658 0.607", "H -1.192 0.316 -1.982", "H 0.012 -2.506 0.342", "H 1.935 -2.447 -2.028", "H 1.909 -0.956 -3.010", "H 0.494 -2.050 -3.001", "H -3.056 -0.633 1.535", "H -1.583 -0.995 1.160", "H -1.745 0.937 1.245", "H -1.064 1.444 -0.125", "H -0.444 1.947 1.259", "H 1.143 1.670 2.743", "H 1.536 2.776 1.736"], "saddle 1": ["O -0.728 -0.737 -1.673", "Si 0.183 -1.418 -0.540", "O 0.579 -2.872 -1.139", "O -0.406 -1.582 0.947", "C 1.949 -0.500 -0.448", "O -1.600 1.802 -1.524", "O 0.348 1.547 0.399", "O -0.960 0.482 2.577", "H -1.093 0.186 -1.631", "H 1.033 -3.519 -0.578", "H -0.641 -0.839 1.562", "H 2.186 -0.678 -1.508", "H 2.550 0.406 -0.218", "H 2.386 -1.244 0.236", "H -1.468 2.348 -2.316", "H -2.522 1.950 -1.255", "H -0.350 1.817 -0.242", "H 1.125 0.362 -0.077", "H -0.123 1.347 1.241", "H -1.897 0.687 2.731", "H -0.550 0.455 3.456"], "intermediate 1": ["O -0.481 -1.280 1.290", "Si 0.696 -0.460 0.636", "O 0.839 -0.274 -0.917", "O 1.850 -0.035 1.605", "C -0.920 1.994 0.537", "O 3.940 1.240 0.993", "O -1.062 -0.955 -2.432", "O -2.445 -2.008 -0.234", "H -1.276 -1.594 0.737", "H 0.084 -0.557 -1.582", "H 2.700 0.490 1.323", "H -0.431 2.521 -0.292", "H -0.147 1.640 1.247", "H -1.556 2.682 1.113", "H 3.739 2.148 0.709", "H 4.415 0.842 0.246", "H -2.632 -2.961 -0.220", "H -0.806 -1.625 -3.086", "H -1.679 -1.408 -1.813", "H -3.287 -1.575 -0.013", "H -1.542 1.174 0.153"], "saddle 2": ["O 0.500 1.788 -1.194", "Si 0.336 0.439 -1.977", "O -0.288 0.691 -3.423", "O 0.834 -0.965 -1.563", "C -2.176 -0.277 -0.422", "O 1.536 -1.872 0.550", "O 1.343 2.006 1.158", "O 0.482 -0.287 2.397", "H 0.851 1.876 -0.210", "H -0.443 -0.044 -4.041", "H 1.182 -1.410 -0.508", "H -3.161 0.016 -0.031", "H -1.400 0.059 0.281", "H -2.123 -1.366 -0.547", "H -0.487 -0.349 2.432", "H -2.072 0.212 -1.408", "H 1.188 -2.775 0.640", "H 1.018 1.233 1.683", "H 0.970 2.793 1.586", "H 0.784 -0.439 3.308", "H 1.127 -1.328 1.289"], "intermediate 2": ["O 0.485 1.794 -1.048", "Si 0.337 0.553 -1.951", "O -0.262 0.797 -3.411", "O 0.817 -0.916 -1.661", "C -2.252 -0.374 -0.504", "O 1.654 -1.739 0.565", "O 1.034 2.051 1.291", "O 0.324 -0.202 2.426", "H 0.799 1.917 0.193", "H -0.377 0.065 -4.042", "H 1.165 -1.254 -0.736", "H -3.240 -0.170 -0.067", "H -1.477 -0.077 0.217", "H -2.156 -1.442 -0.739", "H -0.641 -0.321 2.408", "H -2.181 0.216 -1.434", "H 1.454 -2.681 0.680", "H 1.996 2.157 1.396", "H 0.773 1.202 1.776", "H 0.581 -0.306 3.357", "H 1.166 -1.270 1.285"], "saddle 3": ["O 0.091 -1.661 0.018", "Si -1.010 -0.594 0.287", "O -2.431 -1.214 0.625", "O -0.904 0.966 0.246", "C -1.884 -0.650 -2.667", "O 1.180 2.372 0.598", "O 1.252 0.160 2.406", "O 2.475 -1.386 0.584", "H 1.144 -1.549 0.171", "H -3.217 -0.661 0.778", "H -0.051 1.540 0.311", "H -2.021 -1.695 -2.356", "H -2.624 -0.003 -2.174", "H -2.025 -0.581 -3.755", "H 1.345 1.080 2.093", "H 1.414 0.188 3.362", "H 1.857 2.328 -0.098", "H 2.991 -0.866 -0.053", "H 0.987 3.317 0.716", "H -0.860 -0.309 -2.443", "H 2.291 -0.782 1.349"], "the products' complex": ["O 1.323 3.201 0.562", "Si 0.831 1.738 0.049", "O 1.530 1.631 -1.416", "O 1.226 0.514 1.067", "C 0.220 -1.857 -1.752", "O -0.339 -1.644 1.714", "O -0.811 1.597 -0.006", "O -2.255 -0.457 0.749", "H 1.044 3.524 1.432", "H 1.400 0.829 -1.944", "H 2.160 0.384 1.298", "H -0.039 -2.756 -1.173", "H 1.218 -1.506 -1.451", "H 0.223 -2.097 -2.825", "H -0.521 -1.070 -1.551", "H 0.346 -0.962 1.506", "H -0.104 -2.427 1.189", "H -1.314 2.240 -0.531", "H -1.787 0.383 0.441", "H -2.895 -0.205 1.439", "H -1.457 -1.058 1.202"], "saddle 4": ["O 1.303 0.295 -1.509", "Si 1.513 0.398 0.081", "O 1.443 -0.958 0.949", "O 2.977 1.018 0.416", "C 0.285 1.743 0.832", "O -1.576 -0.085 0.097", "O -0.812 -2.458 1.054", "O -0.969 -0.486 -2.612", "H 0.456 0.005 -1.962", "H -1.072 -2.782 1.932", "H 3.314 1.766 -0.101", "H -0.759 2.094 0.990", "H 0.664 2.553 0.187", "H 0.705 1.769 1.848", "H -0.534 0.815 0.466", "H -1.477 -0.989 0.504", "H -2.406 0.289 0.437", "H 0.658 -1.560 0.980", "H -0.893 -3.221 0.458", "H -1.490 -0.353 -1.793", "H -1.330 0.146 -3.253"]}, "run_times": ["search by a learned potential (OrbMol-v2) plus a model of solvation, 3 runs (10 to 21 atoms): 84 to 1,376 s each on 16 vCPUs (AMD EPYC).", "convergence of saddles, with the descents to their ends, by B3LYP-D4 in C-PCM water, in PySCF, 12 runs (21 atoms): 49 to 934 s each on 8 vCPUs (AMD EPYC, Intel Xeon).", "relaxation of the lowest candidates by B3LYP-D4 in C-PCM water, in PySCF, 6 runs (21 atoms): 115 to 495 s each on 8 vCPUs (AMD EPYC, Intel Xeon).", "vibrations by B3LYP-D4 in C-PCM water, in PySCF, 8 runs (21 atoms): 267 to 403 s each on 16 vCPUs (AMD EPYC, Intel Xeon).", "def2-TZVPD single points in PySCF, in four functionals in SMD water, and in ωB97M-V also in C-PCM and a vacuum, 18 runs (3 to 21 atoms): 18 to 395 s each on 4 vCPUs (AMD EPYC, Intel Xeon).", "relaxation of the lowest candidates by B3LYP-D4 in C-PCM water, in PySCF, 5 runs (3 to 11 atoms): 17 to 128 s each on 4 vCPUs (AMD EPYC, Intel Xeon).", "vibrations by B3LYP-D4 in C-PCM water, in PySCF, 5 runs (3 to 11 atoms): 7 to 157 s each on 4 vCPUs (AMD EPYC).", "search by a learned potential (OrbMol-v2) plus a model of solvation, 3 runs (3 to 9 atoms): 10 to 208 s each on 4 vCPUs (AMD EPYC)."]}